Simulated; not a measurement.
{"formula": "Sc2Pd3Si2", "space_group": "Pbam", "property": "optical response and colour of a metal", "method": {"name": "r²SCAN", "program": "dft", "known_error": "In our tests on 21 metals, its reflectance near 633 nm missed the measured one by 4 percentage points in the median, but by 19 to 28 in copper, TiN and AuAl₂, and in an earlier test by 38 in VN."}, "notes": ["The spectrum is that of independent particles, without local fields or spin–orbit coupling. The free electrons' damping isn't calculated, but taken as 0.1 eV. The transitions between bands are smeared by 0.1 eV, and their lifetimes, which would smooth peaks and dips, are left out.", "A reflectance is a flat surface's at normal incidence, and the colour is that of its mirror reflection in daylight. They and ε are means over polarisations. The film is free-standing and has that mean ε, and the sunlight is AM1.5G. The sphere is far smaller than the wavelength, and a value for a range is a mean over photon energy.", "The lowest plasmon is taken as the first energy at which ε₁ rises through zero with an ε₂ under 2, or under 5 if that zero is sharp. The strongest peak of energy loss can lie far higher. Over 8 eV ε₁ often grazes zero, so the plasmon can be many eV wide, and another zero could have counted. Its energy hasn't been tested against measurement."], "values": {"unscreened_plasma_energy_of_free_electrons_eV": 2.49, "least_unscreened_plasma_energy_over_polarisations_eV": 1.93, "polarisation_of_plasmon_and_onset": "along c", "lowest_plasmon_eV": 14.8, "interband_onset_eV": null, "reflectance_percent": {"450 nm": 46, "550 nm": 49, "633 nm": 52, "650 nm": 53}, "permittivity_at_633_nm": {"ε1": 0.8, "ε2": 20}, "interband_ε2": {"0.5 eV": 9.6, "0.75 eV": 28, "1 eV": 25, "1.25 eV": 31, "1.5 eV": 33, "2 eV": 19, "3 eV": 14, "5 eV": 8.6}, "colour_CIELAB": {"L*": 76, "a*": 1, "b*": 4, "C*": 4}, "sunlight_absorbed_by_an_opaque_piece_percent": 47, "daylight_through_a_10_nm_film_percent": 26, "width_of_hyperbolic_range_eV": 0.0, "absorption_of_a_small_sphere_in_water_um2_per_um3": {"400 to 700 nm": 14, "700 to 1350 nm": 4.2}, "mean_interband_ε2_from_800_to_2500_nm": 27}, "structure": {"cell": {"a": 6.406, "b": 8.732, "c": 4.032}, "sites": [["Sc", "4g", 0.1087, 0.3288, 0], ["Pd", "2a", 0, 0, 0], ["Pd", "4h", 0.1917, 0.5848, 0.5], ["Si", "4h", 0.0759, 0.8529, 0.5]], "relaxed_in": "r²SCAN", "starting_structure": "a calculated one, made by putting other elements into a structure from the Materials Project or the Crystallography Open Database and relaxing it with the learned potential PET-OMat"}, "ground_state": {"method": "r²SCAN", "program": "dft", "energy_above_hull_meV_per_atom": 0, "magnetic_order": "none"}, "notes_on_the_results": {"notes": ["The free electrons' plasma energy is 2.49 eV (1.9 along a, 2.2 along b and 3.2 along c). The plasmon is given for light polarised along c, where the crystal conducts best. That polarisation's ε₁ first rises through zero at 0.44 eV, but with an ε₂ of 17 that is too damped to count as a plasmon. The lowest zero that is sharp, or has little loss, is the plasmon at 14.80 eV.", "Up to 8 eV, the mean ε₂ of the transitions between bands has a local peak of 34 at 1.4 eV. For light polarised along c, the ε₂ of the transitions between bands is already over 1 at 0.3 eV, the lowest energy that is looked at, so no onset is given. A clear window, in which it stays under 1 just above the plasmon, is looked for only where the plasmon lies under 5 eV.", "At 633 nm, by axis, ε is −2.1 + 22i along a, −1.1 + 25i along b and 5.6 + 14i along c. Depending on the polarisation, it reflects 57% along a, 58% along b and 42% along c, a contrast of 16 points.", "The absorption of a small sphere of it in water has no strong, clear peak between 0.5 and 5 eV, but rises to 59 μm² per μm³ by 5 eV. The sphere's plasmon needs ε₁ near −3.5 and a small ε₂.", "From 3.48 eV to 4.62 eV, ε₁ is negative for one polarisation and positive for another, and that is the widest of several such stretches. But to count as hyperbolic it has to be larger in size than ε₂ in both, and no such range is 0.05 eV wide. Within that stretch it comes nearest at 3.72 eV, where ε is −0.92 + 11i along a, 2.6 + 10i along b and 0.39 + 12i along c."]}, "run_times": {"this_property": ["r²SCAN single point with independent-particle optics (14 atoms, 280 k-points, 140-point k-mesh for the optics, 204 bands, k·p interpolation between the k-points): 2.7 min on 4 vCPUs (AMD EPYC)."]}}